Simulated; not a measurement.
{"formula": "BaCu3V2O8(OH)2", "space_group": "C2/m", "property": "relaxed structure and formation energy", "method": {"name": "r²SCAN", "program": "dft", "known_error": "On oxides and halides in our tests, it missed measured formation enthalpies by 0.07 eV per atom and volumes by 1% on average. Its competing phases and elements may have used any of our builds. Put on one zero, their energies agreed within 0.13 meV per atom in nine of ten, but about one magnetic run in fifty ended in another state."}, "notes": ["The hull is built from a list of measured and predicted phases of these elements, in the same method. Most of those were relaxed by a learned potential and then loosely by DFT, which in a few left the potential's cell as it was.", "In our tests the cohesive energies of 22 transition metals missed by 0.4 eV per atom on average, and a compound carries its elements' errors in proportion.", "A label such as Cu1 counts that element's sites, in the structure's order.", "Our list of phases has no other structure of this formula, so none was compared.", "Its gap is called direct or indirect in the zone of the magnetic cell, which is twice as large as the crystal's primitive cell and folds its bands.", "r²SCAN can choose the wrong magnetic order, or give one to a crystal that really has none."], "caution": "Some of these results are doubtful; see the notes after them.", "structure": {"cell": {"a": 10.162, "b": 5.954, "c": 7.878, "beta": 118.54}, "sites": [["Ba", "2a", 0, 0, 0], ["Cu", "2c", 0, 0, 0.5], ["Cu", "4f", 0.25, 0.25, 0.5], ["V", "4i", 0.4212, 0, 0.2308], ["O", "4i", 0.2108, 0, 0.623], ["O", "4i", 0.2845, 0, 0.2949], ["O", "4i", 0.3402, 0, 0.9891], ["O", "8j", 0.0299, 0.255, 0.3184], ["H", "4i", 0.2631, 0, 0.7695]], "relaxed_in": "r²SCAN", "before_relaxation": {"source": "a measured one from the Crystallography Open Database", "space_group": "C2/m", "cell": {"a": 10.27, "b": 5.911, "c": 7.711, "beta": 116.42}, "sites": [["Ba", "2a", 0, 0, 0], ["Cu", "2c", 0, 0, 0.5], ["Cu", "4f", 0.25, 0.25, 0.5], ["V", "4i", 0.4102, 0, 0.2303], ["O", "4i", 0.208, 0, 0.6228], ["O", "4i", 0.2755, 0, 0.3087], ["O", "4i", 0.3303, 0, 0.9941], ["O", "8j", 0.0178, 0.2589, 0.3098], ["H", "4i", 0.289, 0, 0.747]]}}, "values": {"formation_energy_eV_per_atom": -1.863, "energy_above_hull_meV_per_atom": 0, "cohesive_energy_eV_per_atom": 4.98, "band_gap_eV": 1.01, "gap_is_direct": false, "least_direct_gap_eV": 1.11, "density_g_per_cm3": 4.69, "volume_Å3_per_atom": 11.63, "magnetic_order": "antiferromagnetic", "kind_of_order_is_decided_in_this_method": true, "net_moment_μB_per_formula_unit": 0.0, "dimensions_of_bonding": 3, "is_polar": false, "nearest_neighbours_Å": {"O–H": 1.01, "V–O": 1.68, "Cu–O": 1.88, "Ba–O": 2.71}, "neighbours": {"Ba": "12 O (6 at 2.71 to 2.82 and 6 at 3.37 to 3.50 Å)", "Cu1": "6 O (2 at 1.88 and 4 at 2.20 Å, the nearest two 180° apart) [CuO₆ octahedron, uneven bonds, angles 82 to 98°]", "Cu2": "6 O (2 at 1.92, 2 at 2.00 and 2 at 2.34 Å) [CuO₆ octahedron, uneven bonds, angles 87 to 93°]", "V": "4 O (1 at 1.68, 1 at 1.69 and 2 at 1.76 Å) [VO₄ tetrahedron]", "O1": "1 H at 1.01 Å and 3 Cu (1 at 1.88 and 2 at 1.92 Å)", "O2": "1 V at 1.69 Å, 2 Cu at 2.34 Å and 1 Ba at 2.71 Å", "O3": "1 H at 1.52 Å (bonded to another atom), 1 V at 1.68 Å and 3 Ba (2 at 3.37 and 1 at 3.50 Å)", "O4": "1 V at 1.76 Å, 2 Cu at 2.00 and 2.20 Å and 1 Ba at 2.82 Å", "H": "1 O at 1.01 Å, facing 1 O at 1.52 Å (O–H···O 180°)"}, "shortest_distances_of_other_pairs_Å": {"Cu–Cu": 2.94, "Cu–V": 3.33, "V–V": 3.75, "Ba–V": 3.77, "Ba–Cu": 3.82}, "lowest_mixture_of_other_formulas": [{"formula": "BaCuV2O7", "space_group": "Pnma", "share_of_atoms": 0.611, "formation_energy_eV_per_atom": -2.476, "structure_is_from": "the Materials Project"}, {"formula": "CuO", "space_group": "C2/c", "share_of_atoms": 0.222, "formation_energy_eV_per_atom": -0.771, "structure_is_from": "the Materials Project"}, {"formula": "H2O", "space_group": "Cmc2_1", "share_of_atoms": 0.167, "formation_energy_eV_per_atom": -1.045, "structure_is_from": "the Materials Project"}], "energy_above_that_mixture_meV_per_atom": -5}, "measured": ["Measured at an unlisted temperature: a = 10.270 Å, b = 5.911 Å, c = 7.711 Å and β = 116.42° (Acta Geologica Sinica - English Edition, 1991; COD 9009695). The relaxed volume is 0.1% smaller. In the measured cell, the relaxed fractional coordinates put every atom but H within 0.17 Å of its measured place, and every H within 0.38 Å. A measured place of H is often rough, above all where it was found with X-rays, which hardly see H and put it too near the atom that it is bonded to.", "Measured on BaCu3(VO4)2(OH)2 (vesignieite): density 4.682 g/cm³ (single crystal, calculated specific gravity, X-ray cell).", "Measured on BaCu3(VO4)2(OH)2 (vesignieite): density 4.604 g/cm³ (single crystal, observed specific gravity).", "Measured: volume 11.64 Å³/atom (diffraction)."], "notes_on_the_results": {"notes": ["DFT reaches this structure both by itself and after a learned potential has taken the relaxation's first steps. Its relaxation looked for no distortion of lower symmetry, except any that an order of spins or orbitals brings. A separate calculation of its harmonic phonons, in the same method, gave an imaginary mode. That may mean that the crystal would distort at 0 K, but in a metal or a magnet it can also be only an error of that calculation. These values are for the structure as given.", "Through its 12 O, Ba shares edges with 6 Ba, 6 Cu and 6 V. Through its 6 O, each Cu shares edges with 2 Ba and 4 Cu, and corners with 4 V. Through its 4 O, V shares edges with 3 Ba, and corners with 6 Cu.", "The formation energy is relative to bcc Ba, fcc Cu, bcc V, O₂ molecules and H₂ molecules.", "The relaxed crystal is itself among the listed phases, one from the Materials Project, and the Materials Project or the COD lists a sample in its space group.", "In its magnetic order, a distortion shifts atoms by up to 0.07 Å, which is averaged out in the structure that is given.", "Without a U, the gap in r²SCAN of a compound with moments on an open d shell can be several times too narrow."]}, "run_times": {"relaxation_and_ground_state": ["r²SCAN single point, 3 runs (18 atoms): from 13 s (96 k-points, light settings) to 22 s (48 k-points, spin-polarised) on 4 vCPUs (AMD EPYC), summing to 57 s.", "r²SCAN single point, 18 runs (spin-polarised): from 7 s (18 atoms, 96 k-points, light settings) to 82 s (36 atoms, 48 k-points, light settings) on 16 vCPUs, summing to 8.2 min.", "r²SCAN relaxation, 3 runs (spin-polarised): from 17 s (18 atoms, 48 k-points, 8 steps) to 54 s (36 atoms, 48 k-points, 9 steps) on 16 vCPUs (AMD EPYC), summing to 90 s.", "r²SCAN single point with band energies, 2 runs (36 atoms, 96 k-points, spin-polarised): 72 s (bands at 31 k-points) and 1.7 min (bands at 76 k-points) on 16 vCPUs (AMD EPYC).", "Together these used 3.4 vCPU-hours."]}}